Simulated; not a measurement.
{"formula": "BaInGaF6", "space_group": "P3m1", "property": "lattice thermal conductivity", "of": {"temperature_K": 300}, "method": {"name": "the phonons' Boltzmann equation with three-phonon, four-phonon and isotope scattering, and wave-like tunnelling between branches, on forces from r²SCAN", "program": "The DFT code, phono3py 4.13 and FourPhonon 1.3, with our own scripts for the force constants", "known_error": "In our tests near 300 K, some in PBEsol, crystals that were too anharmonic for this method or had imaginary modes came out at 0.3 to 4 times the measured value."}, "notes": ["The crystal is taken as perfectly ordered, and any mixing of its elements on one kind of site, as in a solid solution, would usually lower the conductivity, and greatly if their masses differ widely.", "An element's sites are numbered in the order in which the structure lists them.", "Wavevectors q are in the reciprocal axes of the conventional cell.", "The remaining notes are on the crystal's structure and ground state.", "The gap of a halide in r²SCAN is typically 25 to 35% too narrow, by our tests."], "caution": "Some of these results are doubtful; see the notes after them.", "structure": {"cell": {"a": 5.736, "c": 4.709}, "sites": [["Ba", "1a", 0, 0, 0], ["In", "1b", "1/3", "2/3", 0.4682], ["Ga", "1c", "2/3", "1/3", 0.6732], ["F", "3d", 0.5093, 0.4907, 0.9032], ["F", "3d", 0.8302, 0.1698, 0.4653]], "relaxed_in": "r²SCAN", "starting_structure": "a calculated one from the Alexandria database"}, "values": {"conductivity_W_per_m_K": null}, "ground_state": {"method": "r²SCAN", "program": "dft", "energy_above_hull_meV_per_atom": 43, "magnetic_order": "none"}, "notes_on_the_results": {"notes": ["The conductivity isn't settled, since at 300 K the calculated widths of its phonons are on average 9.1% of their frequencies, and we trust this perturbation theory only up to 8%. Without four-phonon scattering, whose calculated rates are unsure once they are so high, the mean width would be 5.6%. The fitted force constants give no imaginary phonon.", "The solution itself came to 0.75 W/(m K), as a mean over directions. That and the figures below may be far off, and count as no values. In our tests, crystals that were too anharmonic mostly came out at 0.4 to 0.9 times their measured conductivities, but CuI at 4 times. The force constants were fitted to the forces in 158 randomly displaced supercells, with Born charges found by perturbation theory with r²SCAN.", "By direction, the solution came to 0.79 W/(m K) in the plane of a and b, and 0.68 along c.", "The heat capacity is 2.47 MJ/(m³ K). In displacements as large as classical thermal motion's, the cubic forces are 21% of the harmonic ones. The strongest bonds set that figure, which says little of a loosely held atom. Over all the modes, most of which carry little heat, the phonons' widths are on average 9.1% of their frequencies, and would be 5.6% without four-phonon scattering. Four-phonon collisions make 25% of the scattering of those that carry the heat.", "Half of the heat is carried by phonons below 53 cm⁻¹, and nine tenths below 302, in a spectrum that reaches 526 and whose widest gap runs from 396 to 439. Half is carried by free paths of over 1.3 nm, in modes that hold 3.0% of the heat capacity. Half is carried by phonons that are faster than 1.5 km/s, and half by those that live longer than 1.1 ps. These medians follow whichever modes still carry the heat, so more scattering can raise them.", "By frequency, in steps of 50 cm⁻¹ from zero, the shares of the heat are 49, 20, 9, 4, 1, 7, 3 and 3%, with 5% above 400. By branch, counted from the lowest at each wavevector, the first 6 carry 16, 18, 22, 3, 3 and 2%, and the other 21 together 36%.", "These are the 8 modes with the largest shares of the heat on this mesh of 1,053 wavevectors, each with its number of equivalent wavevectors, its frequency, speed and lifetime, and their joint share: branch 3 at q = (1/9, 0, 0), ×6, 30 cm⁻¹, 3.7 km/s, 4.7 ps, 5.3%; branch 3 at q = (1/9, 0, 1/13), ×6, 34 cm⁻¹, 3.5 km/s, 3.5 ps, 2.9%; branch 3 at q = (0, 0, 1/13), ×2, 19 cm⁻¹, 3.5 km/s, 11 ps, 2.6%; branch 1 at q = (1/9, 0, 0), ×6, 14 cm⁻¹, 1.9 km/s, 8.1 ps, 2.4%; branch 2 at q = (1/9, 0, 0), ×6, 15 cm⁻¹, 1.9 km/s, 7.8 ps, 2.3%; branch 3 at q = (0, 1/9, 1/13), ×6, 34 cm⁻¹, 3.4 km/s, 2.5 ps, 1.9%; branch 1 at q = (0, 1/9, 1/13), ×6, 17 cm⁻¹, 1.7 km/s, 8.3 ps, 1.6%; branch 2 at q = (0, 1/9, 1/13), ×6, 17 cm⁻¹, 1.8 km/s, 7.2 ps, 1.5%. The modes nearest Γ also stand for the longer waves that the mesh misses, so their shares, and those of the lowest frequencies, depend on the mesh. The four-phonon rates are sampled at random, so the lifetime and share of a mode that is scattered mostly that way can be far off.", "It would be 22% higher without four-phonon scattering, the same with one isotope of each element, and the same by relaxation times. Tunnelling between modes gives 43% of it, or 0.33 W/(m K), which is left out of the shares of the heat above. Our own correction for the longest sound waves, which phono3py's mesh samples poorly, gives 6% of the conductivity. In grains of 100 nm, whose walls scatter every phonon, it is 0.73 W/(m K), or 97% as much. That includes 0.33 W/(m K) of tunnelling, which was calculated again with the walls' scattering added to the modes' widths. Of the heat in those grains, tunnelling aside, half is carried below 58 cm⁻¹ and nine tenths below 304, and the lowest three branches carry 53%. With tunnelling, the conductivity within such a grain is 0.77 W/(m K) along a, 0.77 along b and 0.65 along c. Tunnelling isn't calculated again for the mean values without four-phonon scattering and with one isotope of each element, but is held at 0.33 W/(m K).", "By the fitted force constants, the lowest optical mode at Γ is 59 cm⁻¹, moving the atoms mostly along c, with 64% of its kinetic energy on In, 19% on F (10% on F1) and 17% on Ga; and the lowest mode of the waves that double the cell, at L, is 37 cm⁻¹, with 52% of its kinetic energy on In and 40% on Ba. Under 40 cm⁻¹ the fit can be off by tens of cm⁻¹, and can hide a weak instability. A mode can be low because its atoms are heavy, so these shares needn't show which atom is held most loosely.", "At 300 K its phonons are strongly damped. Heat then also shifts their frequencies, which is left out, and can change the value by a third or more.", "A separate calculation of its harmonic spectrum, by frozen waves, found no imaginary mode at its own wavevectors."]}, "run_times": {"this_property": ["Drawing of randomly displaced supercells: 2 s on 4 vCPUs (AMD EPYC).", "r²SCAN single point, 142 runs: from 9 s (27 atoms, 9 k-points) to 22 s (45 atoms, 2×2×2 k-mesh) on 4 vCPUs (AMD EPYC), summing to 35 min.", "r²SCAN single point, 20 runs (45 atoms, 12 k-points): 7 to 11 s each on 16 vCPUs (AMD EPYC), summing to 3.0 min.", "r²SCAN DFPT permittivity and Born charges with their ground state (9 atoms, 80 k-points, further k-points of its own for the field's response): 17 s on 4 vCPUs (AMD EPYC).", "phono3py and FourPhonon, phonon Boltzmann transport with three-phonon scattering and randomly sampled four-phonon processes, after a fit of force constants to given forces (9 atoms, 1,053 three-phonon q-points): 4.0 min on 16 vCPUs (AMD EPYC).", "Together these used 4.2 vCPU-hours."]}}